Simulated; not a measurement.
{"formula": "AuSbO3", "space_group": "C2/m", "property": "phonon spectrum", "method": {"name": "harmonic phonons by finite displacements in r²SCAN", "program": "The DFT code for the forces and phonopy 4.13 for the interpolation, with our own scripts for the force constants and sums", "known_error": "In our tests on crystals that r²SCAN makes metals without moments, the entropy at 298 K was typically 2% from the measured one and at worst 13% too low (13 crystals), the highest optical frequency at Γ, without any longitudinal shift, typically 4% and at worst 14% (14), and the zone's boundary wasn't tested."}, "notes": ["The force constants are from frozen waves at 6 distinct wavevectors, on a superlattice that is at least 10 Å across. The softest waves were calculated again with more k-points.", "The electrons are smeared by 0.15 eV, which weakens any anomaly that comes from the Fermi surface.", "The sums over the modes are given whether or not the crystal survives to each temperature, and leave out anharmonicity, thermal expansion and the electrons' part.", "The k-points can move a metal's low modes far: in our tests a denser mesh raised one by half in one metal, and made a large imaginary one real in another.", "An instability that the Fermi surface causes between the calculated wavevectors could be missed, as could a weak one to a uniform strain.", "The Debye temperature is that of a Debye spectrum with the same mean frequency, and can lie far from the usual one, which rests on the sound waves.", "Wavevectors q are in the reciprocal axes of the conventional cell. After ≡ comes the shortest equivalent one.", "The values leave out spin–orbit coupling."], "caution": "Some of these results are doubtful; see the notes after them.", "values": {"has_imaginary_modes": false, "highest_frequency_cm-1": 721, "optical_frequencies_at_gamma_cm-1": [60, 88, 90, 91, 110, 145, 197, 205, 242, 252, 287, 311, 321, 327, 345, 513, 517, 530, 538, 552, 562, 613, 619, 651, 658, 702, 702], "frequencies_at_zone_boundary_cm-1": {"q = (0, 0, 1/2)": [26, 34, 53, 60, 61, 98, 124, 130, 143, 153, 208, 248, 264, 285, 301, 316, 325, 342, 504, 521, 532, 555, 563, 575, 614, 654, 658, 669, 686, 721], "q = (1, 0, 0) ≡ (0, 1, 0)": [29, 44, 51, 66, 87, 101, 105, 128, 180, 206, 209, 240, 244, 259, 285, 285, 349, 391, 512, 522, 555, 568, 571, 595, 599, 633, 661, 662, 700, 703], "q = (1/2, 1/2, 0)": [37, 57, 68, 71, 83, 97, 98, 158, 175, 182, 206, 211, 259, 269, 286, 290, 366, 385, 512, 533, 548, 566, 570, 596, 602, 621, 658, 661, 701, 704], "q = (1, 0, 1/2) ≡ (0, 1, 1/2)": [40, 62, 62, 71, 97, 119, 124, 126, 173, 181, 209, 231, 236, 267, 274, 293, 342, 396, 514, 518, 563, 568, 576, 597, 616, 638, 642, 662, 688, 714], "q = (1/2, 1/2, 1/2)": [43, 51, 66, 79, 83, 93, 101, 164, 180, 187, 209, 209, 254, 261, 275, 278, 369, 385, 510, 523, 554, 568, 573, 608, 609, 615, 653, 657, 700, 703]}, "dispersion_cm-1": {"(ζ, 0, 0)": {"ζ = 0": [0, 0, 0, 60, 88, 90, 91, 110, 145, 197, 205, 242, 252, 287, 311, 321, 327, 345, 513, 517, 530, 538, 552, 562, 613, 619, 651, 658, 702, 702], "ζ = 1/2*": [48, 53, 68, 74, 95, 95, 114, 152, 160, 176, 208, 213, 258, 279, 282, 296, 340, 400, 508, 542, 549, 561, 574, 600, 601, 613, 658, 661, 700, 705], "ζ = 1": [29, 44, 51, 66, 87, 101, 105, 128, 180, 206, 209, 240, 244, 259, 285, 285, 349, 391, 512, 522, 555, 568, 571, 595, 599, 633, 661, 662, 700, 703]}, "(0, ζ, 0)": {"ζ = 0": [0, 0, 0, 60, 88, 90, 91, 110, 145, 197, 205, 242, 252, 287, 311, 321, 327, 345, 513, 517, 530, 538, 552, 562, 613, 619, 651, 658, 702, 702], "ζ = 1/2*": [17, 27, 48, 65, 89, 98, 110, 124, 135, 202, 205, 238, 253, 275, 297, 301, 340, 374, 511, 526, 541, 544, 566, 587, 605, 613, 653, 668, 701, 703], "ζ = 1": [29, 44, 51, 66, 87, 101, 105, 128, 180, 206, 209, 240, 244, 259, 285, 285, 349, 391, 512, 522, 555, 568, 571, 595, 599, 633, 661, 662, 700, 703]}, "(0, 0, ζ)": {"ζ = 0": [0, 0, 0, 60, 88, 90, 91, 110, 145, 197, 205, 242, 252, 287, 311, 321, 327, 345, 513, 517, 530, 538, 552, 562, 613, 619, 651, 658, 702, 702], "ζ = 1/4*": [12, 19, 57, 73, 77, 84, 94, 117, 144, 181, 206, 244, 259, 286, 306, 319, 326, 343, 510, 516, 536, 545, 561, 563, 616, 638, 652, 660, 695, 713], "ζ = 1/2": [26, 34, 53, 60, 61, 98, 124, 130, 143, 153, 208, 248, 264, 285, 301, 316, 325, 342, 504, 521, 532, 555, 563, 575, 614, 654, 658, 669, 686, 721]}}, "density_of_states": {"bin_width_cm-1": 40, "percent_of_modes": [2, 11, 11, 5, 5, 6, 8, 6, 3, 3, 1, 0, 4, 8, 8, 7, 7, 7, 0]}, "mean_frequency_cm-1": 351, "mean_frequency_by_element_cm-1": {"Au": 94, "Sb": 232, "O": 476}, "debye_temperature_of_the_mean_frequency_K": 673, "widest_gap_cm-1": 86, "branch_groups": [{"branches": 18, "range_cm-1": [0, 411], "kinetic_energy_percent": {"O": 37, "Au": 33, "Sb": 30}}, {"branches": 10, "range_cm-1": [497, 670], "kinetic_energy_percent": {"O": 94}}, {"branches": 2, "range_cm-1": [686, 721], "kinetic_energy_percent": {"O": 98}}], "zero_point_energy_meV_per_atom": 65.2, "vibrational_free_energy_meV_per_atom": {"50 K": 65, "100 K": 62, "200 K": 49, "298 K": 29, "600 K": -68, "1000 K": -253}, "vibrational_entropy_J_per_K_mol_atoms": {"50 K": 3.2, "100 K": 7.9, "200 K": 16.2, "298 K": 23.0, "600 K": 37.9, "1000 K": 50.1}, "isochoric_heat_capacity_J_per_K_mol_atoms": {"50 K": 4.8, "100 K": 9.1, "200 K": 15.2, "298 K": 19.0, "600 K": 23.0, "1000 K": 24.2}, "isochoric_specific_heat_at_298_K_J_per_g_K": 0.258, "mean_on_site_force_constant_N_per_m": {"Au": 169, "Sb": 555, "O": 245}, "rms_displacement_along_one_axis_at_298_K_Å": null, "rms_displacement_along_one_axis_at_0_K_Å": null, "rms_displacement_by_axis_at_298_K_Å": null}, "structure": {"cell": {"a": 5.394, "b": 9.218, "c": 6.471, "beta": 105.76}, "sites": [["Au", "4g", 0, 0.1813, 0], ["Sb", "4h", 0, 0.34, 0.5], ["O", "4i", 0.4458, 0, 0.6832], ["O", "8j", 0.1294, 0.1893, 0.329]], "relaxed_in": "r²SCAN", "starting_structure": "a calculated one from the Open Quantum Materials Database"}, "ground_state": {"method": "r²SCAN", "program": "dft", "energy_above_hull_meV_per_atom": 40, "magnetic_order": "none"}, "notes_on_the_results": {"notes": ["No mode is imaginary at the wavevectors that were calculated. Between them the interpolation dips to 27i cm⁻¹ in a few modes, which is probably its own error. Calculated directly at q = (1/3, 0, −1/6), where it gave 27i, the lowest mode is 32 cm⁻¹.", "The zone's boundary is listed only where a wave doubles the cell. The softest mode there has 71% of its kinetic energy on Sb and 27% on O, and moves the atoms mostly along b.", "The displacements are unsettled and may be far off, and the sums at 50 to 200 K are less sure than the rest, since they rest on the longest waves, which the interpolation makes too soft.", "It's calculated as a metal, without LO–TO splitting, so if the real crystal has a gap, the top of each band of modes may be too low.", "The dispersion's lines are in the reciprocal axes of the conventional cell, and run from Γ up to the wave that doubles the primitive cell. A point with * is interpolated, which is least sure for the lowest branches, and can make a real mode imaginary. Here the interpolation may well make the lowest modes too soft.", "The remaining notes are on the crystal's structure and ground state.", "The ground state's bands, in r²SCAN, touch or overlap only slightly, and that functional can close a real gap."]}, "run_times": {"this_property": ["r²SCAN single point, 94 runs: from 26 s (10 atoms, 640 k-points) to 6.7 min (60 atoms, 96 k-points) on 16 vCPUs (Intel Xeon), summing to 2.6 h.", "phonopy, phonon spectrum and thermal properties from given force constants (10 atoms): 2 s on 4 vCPUs (AMD EPYC).", "phonopy, phonon density of states from given force constants (10 atoms): 2 s on 4 vCPUs (AMD EPYC).", "phonopy, phonon dispersion from given force constants (10 atoms): 2 s on 4 vCPUs (AMD EPYC).", "Together these used 42 vCPU-hours."]}}